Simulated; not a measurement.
{"material": "amorphous Al₆₉Si₂₆B₅ oxide", "family": "silicate glasses and oxynitrides", "design": {"base": "Al", "second": "B", "second_percent": 5, "third": "Si", "third_percent": 26, "fourth": null, "fourth_percent": 0, "nitrogen": 0}, "nominal_atomic_percent": {"Al": 26.24, "B": 1.9, "O": 61.98, "Si": 9.89}, "method": "One cell of this glass, which learned potentials quenched from the melt and DFT then relaxed. One cell's values scatter about the glass's. Springs kept the hot anions from pairing. So fast a quench leaves more disorder than a real glass has, and the composition may really crystallise or unmix. VASP then calculated the cells in r²SCAN+rVV10 at one k-point, without spin. A cell counts as relaxed if no force is over 0.15 eV/Å. A learned potential proposes how the ions follow a strain or a field, and directions in which it slides are pinned. That can leave one cell's modulus a fifth too high. The moduli are Voigt's averages, an upper bound. Neighbours are counted within 1.32 times the cation's usual distance to its three nearest anions, and their means are over the cations. The mean bond length averages each kind of bond's median. The formation energy is from the elements' crystals and molecules, whose runs had their own cutoff and k-meshes, with no correction. The electrons' responses are plain r²SCAN's. The spectrum is of independent electrons on a finer mesh, with the empty bands raised by HSE06's shift. Tauc's line is fitted where α is 30,000 to 200,000 per cm, and no gap is given where it ends well below the cells' lowest transitions. The index is at 633 nm, from ε∞ in a finite field, with that spectrum's dispersion.", "check_against_measurements": {"summary": "Against measurements on dense films and bulk glasses of oxides and oxynitrides, this method's mean error, and its root-mean-square error in a change, were: density 1% low and 5% (45 cases); Young's modulus 18% low and 21% (29 cases); index 1% high and 3% (34 cases); dielectric constant κ 3% low and 37% (76 cases); Tauc gap 13% low and 23% (31 cases, and 1 with no value). Over amorphous materials of all sorts, they were 1% high and 2% for 50 bond lengths, and 1% high and 13% for 53 coordination numbers. No formation energy or thermal conductivity was compared.", "properties": {"density": {"bar": "met", "least_change_taken_as_resolved": "12%"}, "Young's modulus": {"bar": "missed, with an error in a change of 21% (23% among films), against a bar of 11% and 64% for predicting no change", "least_change_taken_as_resolved": "26%"}, "refractive index": {"bar": "missed, with an error in a change of 4.1% among films, against a bar of 3.5% and 19% for predicting no change", "least_change_taken_as_resolved": "7%"}, "dielectric constant κ": {"bar": "missed, with an error in a change of 37% (45% among films), against a bar of 15% and 90% for predicting no change", "least_change_taken_as_resolved": "45%"}, "Tauc gap": {"bar": "missed, with an error in a change of 23%, against a bar of 9% and 39% for predicting no change", "least_change_taken_as_resolved": "26%"}, "mean bond length": {"bar": "missed, with an error in a change of 2.7% among films, against a bar of 2% and 22% for predicting no change", "least_change_taken_as_resolved": "4%"}, "mean coordination number": {"bar": "missed, with an error in a change of 13% (15% among films), against a bar of 10% and 69% for predicting no change", "least_change_taken_as_resolved": "17%"}}}, "atoms_in_the_cell": {"Al": 26, "B": 2, "O": 60, "Si": 9}, "density_g_per_cm3": 2.96, "youngs_modulus_gpa": 130.208, "mean_coordination": 4.243, "mean_bond_length_angstrom": 1.751, "formation_energy_ev_per_atom": -3.086, "static_dielectric_constant": 7.383, "refractive_index": 1.639, "tauc_gap_ev": 5.894, "bulk_modulus_gpa": 95.015, "shear_modulus_gpa": 51.198, "electronic_dielectric_constant": 2.651, "hse06_gap_between_levels_at_gamma_ev": 5.703, "failures": [], "structure_from_the_learned_potential": {"cubic_cell_side_angstrom": 10.299, "positions_angstrom": {"Al": [[9.15, 4.229, 2.494], [5.542, 8.167, 5.076], [7.188, 3.658, 10.184], [3.21, 6.149, 5.679], [2.067, 7.648, 1.927], [9.594, 2.502, 7.725], [8.683, 5.267, 8.515], [7.311, 8.876, 2.636], [2.127, 8.543, 9.307], [2.45, 8.961, 6.015], [2.009, 5.176, 2.912], [1.744, 2.647, 1.595], [7.891, 7.666, 7.12], [0.409, 7.571, 6.855], [9.642, 8.725, 4.62], [1.558, 5.498, 8.135], [5.656, 0.858, 3.559], [8.85, 5.526, 5.413], [3.232, 10.129, 2.358], [8.664, 1.586, 2.088], [6.649, 6.827, 0.009], [3.48, 5.879, 10.162], [7.983, 1.146, 5.614], [3.035, 1.709, 5.102], [6.109, 0.765, 0.768], [4.573, 8.836, 0.019]], "B": [[7.368, 9.133, 9.432], [0.772, 0.333, 0.775]], "O": [[5.832, 3.369, 7.784], [7.401, 0.322, 2.006], [2.338, 6.787, 9.155], [0.461, 7.868, 1.072], [8.457, 9.924, 9.579], [5.997, 6.702, 4.265], [7.478, 5.395, 9.813], [8.191, 3.164, 1.337], [2.617, 8.757, 3.156], [7.381, 7.838, 8.937], [9.929, 0.776, 1.266], [0.917, 3.547, 7.822], [6.606, 1.625, 4.727], [7.938, 5.779, 6.987], [9.109, 5.766, 1.665], [5.62, 2.023, 2.043], [8.753, 10.153, 4.778], [1.932, 0.778, 1.493], [1.165, 2.691, 10.277], [4.689, 10.123, 1.322], [3.836, 0.903, 3.731], [9.221, 7.266, 5.64], [4.177, 5.309, 6.878], [7.704, 1.382, 7.375], [8.618, 3.524, 8.771], [5.413, 4.07, 0.378], [0.91, 8.674, 5.311], [3.044, 0.316, 6.358], [2.781, 4.445, 9.178], [3.954, 2.814, 6.001], [2.95, 1.799, 8.573], [2.91, 8.559, 0.625], [3.05, 5.247, 4.248], [10.266, 0.961, 8.046], [9.431, 8.687, 7.647], [2.784, 5.999, 1.498], [6.084, 4.3, 5.411], [5.557, 4.513, 2.859], [6.625, 8.489, 6.363], [3.817, 7.901, 5.629], [8.979, 8.156, 3.043], [5.244, 0.816, 7.69], [9.298, 2.559, 3.454], [6.931, 7.811, 1.367], [1.619, 8.7, 7.622], [10.183, 6.137, 8.266], [6.177, 9.641, 9.851], [9.354, 2.359, 5.95], [3.315, 3.322, 1.943], [0.857, 6.595, 3.121], [0.789, 3.919, 2.417], [3.648, 9.54, 8.839], [10.233, 4.511, 5.016], [4.905, 7.015, 10.071], [7.981, 5.019, 3.918], [6.608, 1.927, 9.751], [1.425, 2.185, 4.637], [5.963, 9.341, 3.747], [1.663, 6.284, 6.532], [0.816, 9.84, 9.872]], "Si": [[4.956, 3.958, 6.509], [6.321, 5.164, 4.089], [1.981, 3.022, 8.963], [0.006, 2.915, 4.741], [6.367, 1.875, 8.101], [9.831, 9.899, 8.697], [3.69, 0.559, 7.88], [9.901, 7.053, 2.137], [4.92, 3.498, 1.803]]}}, "structure_relaxed_by_dft": {"cubic_cell_side_angstrom": 10.279, "positions_angstrom": {"Al": [[9.134, 4.217, 2.479], [5.525, 8.161, 5.065], [7.177, 3.642, 10.163], [3.211, 6.138, 5.684], [2.064, 7.638, 1.931], [9.56, 2.481, 7.708], [8.649, 5.253, 8.494], [7.282, 8.843, 2.632], [2.122, 8.529, 9.293], [2.439, 8.946, 5.997], [2.016, 5.163, 2.915], [1.738, 2.641, 1.605], [7.87, 7.649, 7.102], [0.404, 7.551, 6.838], [9.614, 8.709, 4.607], [1.538, 5.484, 8.129], [5.652, 0.864, 3.557], [8.83, 5.515, 5.399], [3.233, 10.115, 2.363], [8.643, 1.571, 2.099], [6.621, 6.804, 10.275], [3.463, 5.869, 10.143], [7.972, 1.141, 5.598], [3.036, 1.713, 5.092], [6.099, 0.763, 0.766], [4.564, 8.819, 0.02]], "B": [[7.357, 9.114, 9.416], [0.772, 0.324, 0.788]], "O": [[5.845, 3.359, 7.758], [7.382, 0.306, 2.004], [2.304, 6.771, 9.154], [0.455, 7.874, 1.081], [8.452, 9.9, 9.564], [6.012, 6.709, 4.25], [7.455, 5.377, 9.791], [8.176, 3.145, 1.332], [2.623, 8.742, 3.163], [7.366, 7.816, 8.913], [9.909, 0.758, 1.285], [0.905, 3.544, 7.809], [6.592, 1.633, 4.731], [7.91, 5.766, 6.966], [9.1, 5.747, 1.64], [5.618, 2.022, 2.046], [8.747, 10.153, 4.733], [1.932, 0.778, 1.505], [1.151, 2.677, 10.267], [4.674, 10.114, 1.314], [3.84, 0.911, 3.726], [9.198, 7.254, 5.627], [4.201, 5.32, 6.881], [7.711, 1.36, 7.365], [8.593, 3.508, 8.753], [5.397, 4.048, 0.359], [0.9, 8.657, 5.296], [3.029, 0.321, 6.341], [2.768, 4.436, 9.169], [3.941, 2.825, 5.995], [2.952, 1.798, 8.567], [2.904, 8.545, 0.628], [3.054, 5.234, 4.255], [10.27, 0.961, 8.032], [9.41, 8.67, 7.624], [2.785, 5.994, 1.506], [6.078, 4.296, 5.382], [5.549, 4.531, 2.829], [6.615, 8.494, 6.344], [3.811, 7.887, 5.627], [8.942, 8.123, 3.042], [5.238, 0.811, 7.652], [9.279, 2.559, 3.448], [6.897, 7.79, 1.355], [1.612, 8.687, 7.607], [10.146, 6.13, 8.242], [6.163, 9.624, 9.828], [9.339, 2.344, 5.938], [3.305, 3.321, 1.952], [0.858, 6.583, 3.116], [0.787, 3.919, 2.418], [3.641, 9.521, 8.82], [10.214, 4.504, 5.024], [4.882, 7.0, 10.035], [7.979, 5.011, 3.89], [6.592, 1.914, 9.728], [1.428, 2.176, 4.621], [5.939, 9.33, 3.739], [1.665, 6.269, 6.529], [0.824, 9.82, 9.856]], "Si": [[4.961, 3.96, 6.495], [6.319, 5.165, 4.063], [1.968, 3.013, 8.952], [0.008, 2.911, 4.733], [6.365, 1.86, 8.078], [9.825, 9.877, 8.678], [3.684, 0.559, 7.86], [9.877, 7.037, 2.133], [4.912, 3.491, 1.794]]}}, "run_times": ["melt and quench on the learned potential PET-MAD-S 1.6 (with VASP's single points, to correct its pressure), 6 runs (97 to 100 atoms): 6,374 to 7,388 s each on 4 vCPUs (AMD EPYC).", "r²SCAN+rVV10 relaxation in VASP, 6 runs (97 to 100 atoms): 262 to 506 s each on 16 vCPUs (AMD EPYC).", "r²SCAN response to a field in VASP, 4 runs (97 to 100 atoms): 882 to 935 s each on 16 vCPUs (AMD EPYC).", "r²SCAN+rVV10 force constants in VASP, 4 runs (97 to 100 atoms): 453 to 710 s each on 16 vCPUs (AMD EPYC).", "r²SCAN+rVV10 elastic constants in VASP, 5 runs (97 to 100 atoms): 569 to 1,388 s each on 16 vCPUs (AMD EPYC).", "HSE06 levels in VASP, 4 runs (97 to 100 atoms): 66 to 125 s each on 16 vCPUs (AMD EPYC, Intel Xeon).", "r²SCAN optical spectrum in VASP, 4 runs (97 to 100 atoms): 337 to 687 s each on 16 vCPUs (AMD EPYC).", "r²SCAN+rVV10 elastic constants in VASP, with no result: 743 s on 16 vCPUs (AMD EPYC)."]}